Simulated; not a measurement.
{"formula": "Tm4O4(BO3)Cl", "space_group": "P2_1/c", "property": "point defect", "of": {"defect": "Mg on Tm's site", "site": ["Tm", "4e", 0.3178, 0.6147, 0.7778]}, "method": {"name": "DD-RSH-CAM supercell at one k-point, with the atoms held where r²SCAN left them after a search in PBEsol, and corrected for its size", "program": "VASP 6.6.1, with our DFT code for the band gap and the permittivities, and pydefect 0.10.1 for the correction", "known_error": "Four deep acceptors' levels were 0.4 to 1.2 eV deeper than measured."}, "notes": ["VASP then ran DD-RSH-CAM on five of the defect's structures and on the perfect cell, with the atoms held. Those are the states that were stable in r²SCAN or might become so, and the hybrid hasn't tested any other charge. The valence-band top is the perfect cell's highest level, moved by r²SCAN's step from its k-point to the true top, and the gap of 8.1 eV is DD-RSH-CAM's by our DFT code. The 4f electrons of Tm are held in the core, so any band edge, level or trapping that they would bring is left out. DD-RSH-CAM's share of exact exchange falls from 100% at short range to 28% at long range, which is the inverse of the crystal's electronic permittivity, and is half way between at 0.3 Å.", "This Mg has no valence electron left to give once the defect's charge is −1, so at +1 the further holes are on the host's atoms. Only the nearest neighbours are listed, so longer bonds may be left out.", "The remaining notes are on the crystal's structure and ground state.", "Tm is calculated as trivalent, with its 4f electrons held in the core, so their moment and levels are left out. Its PAW file is pslibrary's, regenerated with an added f projector that was set by agreement with VASP.", "Tm's empty 4f level may really lie below the conduction band, and narrow the gap.", "The gap in r²SCAN is usually too narrow, unless a real 4f level lies inside it."], "caution": "Some of these results are doubtful; see the notes after them.", "structure": {"cell": {"a": 8.403, "b": 7.875, "c": 11.953, "beta": 118.92}, "sites": [["Tm", "4e", 0.0677, 0.1403, 0.4184], ["Tm", "4e", 0.0722, 0.6169, 0.4067], ["Tm", "4e", 0.295, 0.1239, 0.7768], ["Tm", "4e", 0.3178, 0.6147, 0.7778], ["B", "4e", 0.3701, 0.1317, 0.0859], ["O", "4e", 0.04, 0.1226, 0.5971], ["O", "4e", 0.0765, 0.6205, 0.5928], ["O", "4e", 0.1809, 0.1176, 0.2825], ["O", "4e", 0.1874, 0.6374, 0.2716], ["O", "4e", 0.2705, 0.1091, 0.9559], ["O", "4e", 0.3869, 0.2072, 0.6334], ["O", "4e", 0.4415, 0.5022, 0.6674], ["Cl", "4e", 0.3802, 0.6552, 0.0293]], "relaxed_in": "r²SCAN", "starting_structure": "a calculated one from the Materials Project"}, "values": {"host_band_gap_eV": 8.08, "stable_charges": [2, 1, -1], "transition_levels": [{"charges": "+2/+1", "above_valence_band_eV": 1.59, "below_conduction_band_eV": 6.48}, {"charges": "+1/-1", "above_valence_band_eV": 2.28, "below_conduction_band_eV": 5.79}]}, "ground_state": {"method": "r²SCAN", "program": "our DFT code", "energy_above_hull_meV_per_atom": 2, "magnetic_order_without_4f_moments": "none"}, "notes_on_the_results": {"notes": ["Charges from +3 to −1 were calculated, in a supercell of 104 atoms whose images lie 11.5 Å apart. There, at one mean-value k-point, away from Γ, VASP relaxed 19 defect structures with PBEsol, and then, with r²SCAN, the best at each charge that the defect held. A relaxation stops, often at its first step in the second functional, once it is predicted to gain under 4 meV more in the first or 8 meV in the second, and that gain is counted. One that runs out of steps may have up to 50 meV left. The size correction (after Kumagai and Oba) uses a static permittivity of 9.2 to 12.7 by axis. Of three sites it is on the one that is lowest at a charge of −1, by 0.01 and 0.19 eV in PBEsol. Its other charges were started only there, and on another site its levels may differ. Of the four sites that Tm has, only three were calculated.", "As the Fermi level rises through the gap, the defect's charge goes from +2 to +1, then −1. (+2/+1) lies 1.59 eV above the valence-band top and 6.48 eV below the conduction-band bottom. (+1/−1) lies 2.28 eV above the valence-band top and 5.79 eV below the conduction-band bottom. It takes more than one electron at once (negative U), and there the charge 0 lies 0.17 eV higher.", "Counting from the valence-band top, the study from r²SCAN's energies, in HSE06's gap of 6.5 eV, has (+2/0) unsettled at 0.56 eV; (0/−1) at 1.51 eV. That puts (0/−1) 5.02 eV below HSE06's conduction-band bottom. That study's energy at a charge of 0 isn't plain r²SCAN's, whose self-interaction tends to spread a carrier. The trapped hole's energy is taken from its orbital, as calculated in the same structure without that carrier.", "At a charge of −1, it has 5 O at 2.03 to 2.19 Å, where Tm had 5 O at 2.16 to 2.30 Å and 1 Cl at 2.81 Å (of which 1 Cl is now 3.16 Å away). At a charge of +1, it has 4 O at 1.98 to 2.09 Å and 1 Cl at 2.65 Å, where Tm had 5 O at 2.16 to 2.30 Å and 1 Cl at 2.81 Å (of which 1 O is now 2.74 Å away), and lies 0.4 Å off the site, and one O atom has moved 1.5 Å off its site, and two O have formed a bond of 1.48 Å. At a charge of +2, with one unpaired electron and 88% of the atoms' spin on two O, it has 4 O at 2.03 to 2.06 Å and 1 Cl at 2.60 Å, where Tm had 5 O at 2.16 to 2.30 Å and 1 Cl at 2.81 Å (of which 1 O is now 2.77 Å away), and lies 0.5 Å off the site, and one O atom has moved 1.4 Å off its site, and two O have formed a bond of 1.36 Å.", "At a charge of +2, DD-RSH-CAM leaves a force of 2.7 eV/Å, net of any in the perfect cell, on an atom, so that state might gain up to some tenths of an eV by relaxing. With self-interaction taken out, the study in r²SCAN traps a hole 1.51 eV from the valence-band top, at a charge of 0. Methods can differ by half an eV or more on such a carrier, even on one structure.", "In the study in r²SCAN, the last hole at a charge of +2 is bound hardly more deeply, if at all, than one that traps itself in the perfect crystal, which gains 0.88 eV with its self-interaction avoided. So it may belong or pass to the host, and that charge may not be stable. In our tests on nine oxides of Zn, Cd or main-group metals, DD-RSH-CAM's gap was always wider than the measured one, by 0.7 eV on average. So this gap may be too wide, and levels may lie nearer one edge or both than is given."]}, "run_times": {"this_property": ["Our DFT code, r²SCAN DFPT permittivity and Born charges with their ground state (52 atoms, 18 k-points, 32-point k-mesh for the field's response in a reduced basis): 8.1 min on 16 vCPUs (Intel Xeon).", "Our DFT code, RPA@r²SCAN dielectric matrix at one q-point with its ground state (52 atoms, 1 k-point, 2,888 empty bands, 100 eV screening cutoff): 84 s on 16 vCPUs (AMD EPYC).", "Our DFT code, DD-RSH-CAM single point (52 atoms, 12 k-points): 6.3 min on 32 vCPUs (Intel Xeon).", "Our DFT code, DD-RSH-CAM's screened stand-in single point with band energies (52 atoms, 12 k-points, bands at 1 k-point): 5.9 min on 32 vCPUs (Intel Xeon).", "Our DFT code, r²SCAN single point (52 atoms, 18 k-points): 16 s on 16 vCPUs (AMD EPYC).", "Our DFT code, HSE06 single point with band energies (52 atoms, 12 k-points, bands at 1 k-point): 3.5 min on 32 vCPUs (AMD EPYC).", "Our DFT code, r²SCAN single point with band energies (52 atoms, 30 k-points, bands at 4 k-points): 17 s on 16 vCPUs (AMD EPYC).", "Our DFT code, r²SCAN DFPT Γ-point phonons, permittivity and Born charges with their ground state (52 atoms, 18 k-points, 32-point k-mesh for the field's response in a reduced basis): 62 min on 16 vCPUs (AMD EPYC).", "pydefect, finite-size charge corrections, 32 runs: 1 to 4 s each on 4 vCPUs, summing to 79 s.", "Its runs, timed or not, include those on the perfect crystal, and the semilocal search for the defect's structures."]}}